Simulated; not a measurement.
{"formula": "NdRh4B4", "space_group": "P4_2/nmc", "property": "plasma frequency and Fermi velocity", "method": {"name": "r²SCAN", "program": "Our DFT code and BoltzTraP2 26.3.1", "known_error": "In our tests on 28 metals, its plasma frequencies missed the measured ones by 13% in the median and were mostly too high, most of all in the magnets Fe and FeSn, at 1.7 and 2.6 times the measured."}, "notes": ["BoltzTraP2 interpolated the bands from 630 irreducible k-points. The sums over the Fermi surface are at 300 K, without spin–orbit coupling. The plasma frequency is Drude's, unscreened. All electrons are taken to have one mean free path λ, which isn't calculated. Correlations that make electrons heavier are left out.", "The remaining notes are on the crystal's structure and ground state.", "A real form can lie above another if it is made at high pressure or temperature. DFT can also misrank two forms, as r²SCAN puts rutile above anatase, and hcp Co above bcc.", "Nd is calculated as trivalent, with its 4f electrons held in the core, so their moment and levels are left out. Its PAW file is pslibrary's, regenerated with an added f projector that was set by agreement with VASP."], "caution": "The crystal's structure or ground state is in some doubt; see the notes after the results.", "values": {"plasma_frequency_eV": 3.62, "rms_fermi_velocity_1e5_m_per_s": 3.44, "resistivity_times_mean_free_path_1e-16_ohm_m2": 14.3, "lowest_plasma_frequency_eV": 2.69, "highest_plasma_frequency_eV": 4.01, "resistivity_times_mean_free_path_along_best_axis_1e-16_ohm_m2": 12.1, "resistivity_times_mean_free_path_along_worst_axis_1e-16_ohm_m2": 22.8}, "structure": {"origin_choice": 2, "cell": {"a": 5.343, "c": 7.502}, "sites": [["Nd", "2a", 0.75, 0.25, 0.75], ["Rh", "8g", 0.25, 0.5019, 0.6071], ["B", "8g", 0.25, 0.0806, 0.9029]], "relaxed_in": "r²SCAN", "starting_structure": "a calculated one from the Materials Project"}, "ground_state": {"method": "r²SCAN", "program": "our DFT code", "energy_above_hull_meV_per_atom": 49, "magnetic_order_without_4f_moments": "none"}, "notes_on_the_results": {"notes": ["The plasma frequency is 4.01 eV in the ab plane and 2.69 along c, with a root mean square of 3.62. On their own k-mesh, these sums have 0.51 states per eV and atom at the Fermi level.", "The resistivity times λ is 12.1 × 10⁻¹⁶ Ω m² in the ab plane and 22.8 along c, with a harmonic mean of 14.3.", "The remaining notes are on the crystal's structure and ground state.", "Another structure of this formula, one built by analogy with a form of NdIr₄B₄, in space group P4_2/n, lies 49 meV per atom below the crystal."]}, "run_times": {"this_property": ["Our DFT code, r²SCAN single point with band energies, 7 runs (18 atoms, 216 k-points): from 9 s (bands at 48 k-points) to 31 s (bands at 245 k-points) on 16 vCPUs (AMD EPYC), summing to 2.5 min.", "BoltzTraP2, band interpolation and Boltzmann transport, 4 runs (18 atoms, 6 bands): from 4 s (48 irreducible k-points) to 5 s (245 irreducible k-points) on 4 vCPUs (AMD EPYC), summing to 17 s.", "Together these used 40 vCPU-minutes."]}}